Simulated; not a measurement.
{"formula": "YRhAu2", "space_group": "I4/mmm", "property": "optical response and colour of a metal", "method": {"name": "r²SCAN", "program": "dft", "known_error": "In our tests on 21 metals, its reflectance near 633 nm missed the measured one by 4 percentage points in the median, but by 19 to 28 in copper, TiN and AuAl₂, and in an earlier test by 38 in VN."}, "notes": ["The spectrum is that of independent particles, without local fields or spin–orbit coupling. The free electrons' damping isn't calculated, but taken as 0.1 eV. The transitions between bands are smeared by 0.1 eV, and their lifetimes, which would smooth peaks and dips, are left out.", "A reflectance is a flat surface's at normal incidence, and the colour is that of its mirror reflection in daylight. They and ε are means over polarisations. The film is free-standing and has that mean ε, and the sunlight is AM1.5G. The sphere is far smaller than the wavelength, and a value for a range is a mean over photon energy. The dip is the lowest clear local minimum from 390 to 750 nm, and its place is only rough.", "r²SCAN puts the filled d bands of Au too high, so any transitions from them begin too low, in a true metal by some tenths of an eV.", "The lowest plasmon is taken as the first energy at which ε₁ rises through zero with an ε₂ under 2, or under 5 if that zero is sharp. The strongest peak of energy loss can lie far higher."], "values": {"unscreened_plasma_energy_of_free_electrons_eV": 3.69, "least_unscreened_plasma_energy_over_polarisations_eV": 3.35, "polarisation_of_plasmon_and_onset": "along c", "lowest_plasmon_eV": 7.53, "interband_onset_eV": null, "reflectance_percent": {"450 nm": 44, "550 nm": 55, "633 nm": 53, "650 nm": 54}, "permittivity_at_633_nm": {"ε1": 0.51, "ε2": 25}, "dip_in_reflectance": {"wavelength_nm": 440, "reflectance_percent": 42}, "interband_ε2": {"0.5 eV": 27, "0.75 eV": 26, "1 eV": 24, "1.25 eV": 22, "1.5 eV": 26, "2 eV": 25, "3 eV": 15, "5 eV": 8.6}, "colour_CIELAB": {"L*": 78, "a*": -4, "b*": 8, "C*": 9}, "sunlight_absorbed_by_an_opaque_piece_percent": 45, "daylight_through_a_10_nm_film_percent": 20, "width_of_hyperbolic_range_eV": 0.0, "absorption_of_a_small_sphere_in_water_um2_per_um3": {"400 to 700 nm": 14, "700 to 1350 nm": 4.8}, "mean_interband_ε2_from_800_to_2500_nm": 25}, "structure": {"cell": {"a": 4.008, "c": 9.047}, "sites": [["Y", "2a", 0, 0, 0], ["Rh", "2b", 0, 0, 0.5], ["Au", "4d", 0, 0.5, 0.25]], "relaxed_in": "r²SCAN", "starting_structure": "a calculated one from the Alexandria database"}, "ground_state": {"method": "r²SCAN", "program": "dft", "energy_above_hull_meV_per_atom": 20, "magnetic_order": "none"}, "notes_on_the_results": {"notes": ["The free electrons' plasma energy is 3.69 eV (3.4 across c and 4.3 along c). The plasmon is given for light polarised along c, where the crystal conducts best. That polarisation's ε₁ first rises through zero at 1.74 eV, but with an ε₂ of 11 that is too damped to count as a plasmon. The lowest zero that is sharp, or has little loss, is the plasmon at 7.53 eV. By axis, the lowest plasmons are: 6.84 eV (a zero at 0.48 eV is too damped) across c and 7.53 eV (a zero at 1.74 eV is too damped) along c.", "Up to 8 eV, the mean ε₂ of the transitions between bands has local peaks of 28 at 0.6 eV, 35 at 1.7 eV, 16 at 3.8 eV and 5.7 at 7.1 eV. For light polarised along c, the ε₂ of the transitions between bands is already over 1 at 0.3 eV, the lowest energy that is looked at, so no onset is given. A clear window, in which it stays under 1 just above the plasmon, is looked for only where the plasmon lies under 5 eV.", "At 633 nm, by axis, ε is −0.96 + 33i across c and 3.5 + 9.5i along c. Depending on the polarisation, it reflects 62% across c and 36% along c, a contrast of 26 points.", "Between 0.5 and 5 eV, a small sphere of it in water absorbs with its most prominent peak at 2.72 eV, where its cross-section for each volume is 20 μm² per μm³ and ε is −1.3 + 13i for the polarisation that absorbs most. By 5 eV that cross-section has risen further, to 56. The sphere's plasmon needs ε₁ near −3.5 and a small ε₂.", "From 0.48 eV to 1.73 eV, ε₁ is negative for one polarisation and positive for another, and that is the widest of several such stretches. But to count as hyperbolic it has to be larger in size than ε₂ in both, and no such range is 0.05 eV wide. Within that stretch it comes nearest at 0.80 eV, where ε is 18 + 24i across c and −20 + 34i along c."]}, "run_times": {"this_property": ["r²SCAN single point with independent-particle optics (4 atoms, 864 k-points, 66 bands, k·p interpolation between the k-points): 31 s on 4 vCPUs (AMD EPYC)."]}}